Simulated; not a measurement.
{"formula": "Si", "space_group": "Fd-3m", "property": "point defect", "of": {"defect": "interstitial O"}, "method": {"name": "HSE06 supercell at one k-point, with the atoms relaxed from where r²SCAN left them after a search in PBEsol, and corrected for its size, with r²SCAN's changes of energy in a larger supercell of 128 atoms", "program": "VASP 6.6.1, with our DFT code for the band gap and the permittivities, and pydefect 0.10.1 for the correction", "known_error": "This sort of defect wasn't checked systematically, but donors' levels deeper than 0.1 eV were 0.3 eV from measured ones on average, and anion vacancies' 0.5 eV; those tests had no larger supercell and no relaxation in the hybrid. This method failed a later check on impurities of many sorts, though it would have passed without the cases in Ge. It missed 11 of 52 measured levels, and we allowed at most a fifth. With each missed one put at a band edge, it was off by 17% of the gap on average, and a guess of mid-gap by 24%. That leaves out 54 more, which it hadn't settled or hadn't been run for. Of the 33 in hosts other than Ge it missed 2, and was off by 9%, against that guess's 24%."}, "notes": ["Charges from 0 to −2 were calculated, in a supercell of 54 atoms whose images lie 11.5 Å apart. There, at one mean-value k-point, away from Γ, VASP relaxed ten defect structures with PBEsol, and then, with r²SCAN, the best at each charge that the defect held. A relaxation stops, often at its first step in the second functional, once it is predicted to gain under 4 meV more in the first or 8 meV in the second, and that gain is counted. One that runs out of steps may have up to 50 meV left. The size correction (after Kumagai and Oba) uses a static permittivity of 11.7.", "Only the nearest neighbours are listed, so longer bonds may be left out."], "values": {"host_band_gap_eV": 1.15, "stable_charges": [0], "further_charges_may_be_stable": true, "transition_levels": []}, "structure": {"origin_choice": 2, "cell": {"a": 5.444}, "sites": [["Si", "8a", 0.125, 0.125, 0.125]], "relaxed_in": "r²SCAN", "starting_structure": "a measured one from the Crystallography Open Database"}, "ground_state": {"method": "r²SCAN", "program": "our DFT code", "energy_above_hull_meV_per_atom": 0, "magnetic_order": "none"}, "notes_on_the_results": {"notes": ["VASP then relaxed the perfect cell and three of the defect's structures in HSE06, on the same lattice. The perfect cell's atoms hardly moved. The valence-band top is the perfect cell's highest level, moved by r²SCAN's step from its k-point to the true top, and the gap of 1.1 eV is HSE06's by our DFT code.", "With r²SCAN, VASP also relaxed the states that are stable or nearly so in a larger supercell, of 128 atoms whose images lie 15.4 Å apart, and corrected them likewise. That changed their energies by +0.13 eV at 0. HSE06 wasn't run in that cell, and its energies at those charges are given the same changes.", "The defect is neutral at every Fermi level, with no level found in the gap. No positive state was found to be stable in the gap. No negative state was found to be stable in the gap.", "Counting from the valence-band top, the study from r²SCAN's energies, in the same gap, has no level in the gap.", "At a charge of 0, it has 2 Si at 1.63 Å.", "The defect's own relaxation in HSE06 gained 0.01 eV at 0, 0.01 eV at −1 and 0.01 eV at −2.", "No run was made at a positive charge, since the search stops where PBEsol shows no level of the defect's own for more holes, so such a state isn't ruled out.", "The remaining notes are on the crystal's structure and ground state.", "At its size, the gap in r²SCAN is typically 20 to 40% too narrow, by our tests, and can be under half the real one."]}, "run_times": {"this_property": ["Our DFT code, r²SCAN single point (2 atoms, 6×6×6 k-mesh): 5 s on 4 vCPUs (Intel Xeon).", "Our DFT code, HSE06 single point with band energies (2 atoms, 7×7×7 k-mesh, bands at 3 k-points): 4 s on 16 vCPUs (Intel Xeon).", "Our DFT code, r²SCAN single point with band energies (2 atoms, 432 k-points, bands at 4 k-points): 5 s on 4 vCPUs (Intel Xeon).", "Our DFT code, r²SCAN DFPT Γ-point phonons, permittivity and Born charges with their ground state (2 atoms, 7×7×7 k-mesh, 12×12×12 k-mesh for the density and further k-points of its own for the field's response): 14 s on 4 vCPUs (Intel Xeon).", "pydefect, finite-size charge corrections, 8 runs: 2 s each on 4 vCPUs (Intel Xeon), summing to 16 s.", "Its runs, timed or not, include those on the perfect crystal, and the semilocal search for the defect's structures."]}}